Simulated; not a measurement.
{"formula": "CoNi2PdN", "space_group": "P4/mmm", "property": "band gap", "method": {"name": "HSE06, without phonons or spin–orbit coupling", "program": "dft", "known_error": "In our tests HSE06 left no gap in two magnets that are measured to have one of about 1 eV or more."}, "notes": ["The calculation keeps the crystal's symmetry, so it could miss a gap that needs orbitals or charges to order, or atoms to pair.", "Spin–orbit coupling, which is left out, can open a gap in a partly filled 4d or 5d shell.", "The remaining notes are on the crystal's structure and ground state.", "r²SCAN can give a metal moments that are too large, or that the real one lacks, and can choose the wrong order."], "structure": {"cell": {"a": 3.796, "c": 3.741}, "sites": [["Co", "1a", 0, 0, 0], ["Ni", "2e", 0, 0.5, 0.5], ["Pd", "1c", 0.5, 0.5, 0], ["N", "1b", 0, 0, 0.5]], "relaxed_in": "r²SCAN", "starting_structure": "a calculated one from the Alexandria database"}, "values": {"band_gap_eV": 0.0}, "ground_state": {"method": "r²SCAN", "program": "dft", "energy_above_hull_meV_per_atom": 1, "band_gap_eV": 0.0, "magnetic_order": "ferromagnetic"}, "notes_on_the_results": {"notes": ["It isn't counted as a half-metal in HSE06: the majority spin has a gap of 0.10 eV, but the Fermi level lies at or beyond its lower edge."]}, "run_times": {"this_property": ["HSE06 single point with band energies, 2 runs (5 atoms, 250 k-points, bands at 11 k-points, spin-polarised): 21 to 24 s each on 16 vCPUs (AMD EPYC).", "PBEsol+U single point, 2 runs (5 atoms, 54 k-points, spin-polarised): 5 to 6 s each on 4 vCPUs (AMD EPYC).", "PBEsol+U search for the lowest filling of the orbitals (5 atoms, 54 k-points, spin-polarised, light settings): 70 s on 4 vCPUs (AMD EPYC).", "PBEsol+U single point (5 atoms, 54 k-points, spin-polarised): 7 s on 4 vCPUs (AMD EPYC).", "Together these used 18 vCPU-minutes."]}}